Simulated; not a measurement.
{"formula": "Zn3TeSe2", "space_group": "Cc", "property": "point defect", "of": {"defect": "Te on Zn's site", "site": ["Zn", "4a", 0.0264, 0.4066, 0.0202]}, "method": {"name": "DD-RSH-CAM supercell at one k-point, with the atoms held where r²SCAN+rVV10 left them after a search in PBEsol, and corrected for its size", "program": "VASP 6.6.1, with our DFT code for the band gap and the permittivities, and pydefect 0.10.1 for the correction", "known_error": "This sort of defect wasn't checked systematically, but donors' levels deeper than 0.1 eV were 0.4 eV from measured ones on average, and anion vacancies' 0.2 eV."}, "notes": ["Only the nearest neighbours are listed, so longer bonds may be left out.", "The remaining notes are on the crystal's structure and ground state.", "The gap in r²SCAN+rVV10 is typically 20 to 30% too narrow, by our tests.", "With spin–orbit coupling a gap in r²SCAN+rVV10 is usually too narrow, so it needn't be nearer the real one than the gap without."], "caution": "Some of these results are doubtful; see the notes after them.", "structure": {"cell": {"a": 7.088, "b": 12.278, "c": 7.086, "beta": 109.43}, "sites": [["Zn", "4a", 0, 0.0824, 0], ["Zn", "4a", 0.0215, 0.2409, 0.5016], ["Zn", "4a", 0.0264, 0.4066, 0.0202], ["Te", "4a", 0.3911, 0.0853, 0.1315], ["Se", "4a", 0.39, 0.2541, 0.6326], ["Se", "4a", 0.3912, 0.4172, 0.1319]], "relaxed_in": "r²SCAN+rVV10", "starting_structure": "a calculated one from the Alexandria database"}, "values": {"host_band_gap_eV": 2.81, "stable_charges": [2, 1, 0, -1, -2], "transition_levels": [{"charges": "+2/+1", "above_valence_band_eV": 0.53, "below_conduction_band_eV": 2.28}, {"charges": "+1/0", "above_valence_band_eV": 1.2, "below_conduction_band_eV": 1.61}, {"charges": "0/-1", "above_valence_band_eV": 1.87, "below_conduction_band_eV": 0.94}, {"charges": "-1/-2", "above_valence_band_eV": 2.23, "below_conduction_band_eV": 0.58}]}, "ground_state": {"method": "r²SCAN+rVV10", "program": "our DFT code", "energy_above_hull_meV_per_atom": 14, "magnetic_order": "none"}, "notes_on_the_results": {"notes": ["Charges from +4 to −2 were calculated, in a supercell of 48 atoms whose images lie 10.8 Å apart. There, at one mean-value k-point, away from Γ, VASP relaxed 29 defect structures with PBEsol, and then, with r²SCAN+rVV10, the best at each charge that the defect held. A relaxation stops, often at its first step in the second functional, once it is predicted to gain under 4 meV more in the first or 8 meV in the second, and that gain is counted. One that runs out of steps may have up to 50 meV left. The size correction (after Kumagai and Oba) uses a static permittivity of 9.8. Of three sites it is on the one that is lowest at a charge of +4, by 0.15 and 0.26 eV in PBEsol. Its other charges were started only there, and on another site its levels may differ.", "VASP then ran DD-RSH-CAM on five of the defect's structures and on the perfect cell, with the atoms held. Those are the states that were stable in r²SCAN or might become so, and the hybrid hasn't tested any other charge. The valence-band top is the perfect cell's highest level, moved by r²SCAN's step from its k-point to the true top, and the gap of 2.8 eV is DD-RSH-CAM's by our DFT code. These values leave out spin–orbit coupling, which narrows the ground state's gap by 0.16 eV. DD-RSH-CAM's share of exact exchange falls from 100% at short range to 14% at long range, which is the inverse of the crystal's electronic permittivity, and is half way between at 0.4 Å.", "As the Fermi level rises through the gap, the defect's charge goes from +2 to +1, then 0, then −1, then −2. (+2/+1) lies 0.53 eV above the valence-band top and 2.28 eV below the conduction-band bottom. (+1/0) lies 1.20 eV above the valence-band top and 1.61 eV below the conduction-band bottom. (0/−1) lies 1.87 eV above the valence-band top and 0.94 eV below the conduction-band bottom. (−1/−2) lies 2.23 eV above the valence-band top and 0.58 eV below the conduction-band bottom.", "Counting from the valence-band top, the study from r²SCAN+rVV10's energies, in HSE06's gap of 2.3 eV, has (+2/+1) at 0.32 eV; (+1/0) at 0.94 eV; (0/−1) at 1.52 eV; (−1/−2) at 1.91 eV. That puts (+2/+1) 1.95 eV, (+1/0) 1.33 eV, (0/−1) 0.75 eV and (−1/−2) 0.36 eV below HSE06's conduction-band bottom.", "At a charge of +2, it has 2 Se at 2.74 to 2.78 Å and 2 Te at 2.86 Å, where Zn had 2 Se at 2.44 Å and 2 Te at 2.61 Å. At a charge of +1, with one unpaired electron and 86% of the atoms' spin on two Te, it has 2 Se at 2.72 Å and 2 Te at 2.83 to 3.25 Å, where Zn had 2 Se at 2.44 Å and 2 Te at 2.61 Å, and lies 0.7 Å off the site. At a charge of 0, it has 2 Se at 2.73 Å, 1 Te at 2.83 Å and 1 Zn at 3.22 Å, where Zn had 2 Se at 2.44 Å and 2 Te at 2.61 Å (of which 1 Te is now 3.52 Å away), and lies 0.9 Å off the site. At a charge of −1, with one unpaired electron and 81% of the atoms' spin on two Te, it has 2 Se at 2.64 to 2.83 Å, 1 Zn at 2.74 Å and 1 Te at 3.23 Å, where Zn had 2 Se at 2.44 Å and 2 Te at 2.61 Å (of which 1 Te is now 3.52 Å away), and lies 1.2 Å off the site, and one Se atom has moved 1.0 Å away from the defect's site. At a charge of −2, it has 1 Zn at 2.57 Å and 2 Se at 2.57 to 3.00 Å, where Zn had 2 Se at 2.44 Å and 2 Te at 2.61 Å (of which 2 Te are now 3.44 to 3.52 Å away), and lies 1.4 Å off the site, and one Se atom has moved 1.4 Å away from the defect's site."]}, "run_times": {"this_property": ["Our DFT code, r²SCAN DFPT permittivity and Born charges with their ground state (12 atoms, 60 k-points, 6×6×6 k-mesh for the density and further k-points of its own for the field's response): 2.1 min on 16 vCPUs (AMD EPYC).", "Our DFT code, RPA@r²SCAN dielectric matrix at one q-point with its ground state (12 atoms, 3 k-points, 1,213 empty bands, 150 eV screening cutoff): 32 s on 16 vCPUs (AMD EPYC).", "Our DFT code, DD-RSH-CAM single point (12 atoms, 36 k-points): 2.2 min on 16 vCPUs (AMD EPYC).", "Our DFT code, r²SCAN single point (12 atoms, 36 k-points): 19 s on 4 vCPUs (Intel Xeon Platinum 8259CL).", "Our DFT code, r²SCAN single point (12 atoms, 135 k-points): 13 s on 16 vCPUs (Intel Xeon).", "Our DFT code, r²SCAN single point with band energies (12 atoms, 36 k-points, bands at 64 k-points): 9 s on 16 vCPUs (AMD EPYC).", "Our DFT code, r²SCAN single point with band energies, 2 runs (12 atoms): 10 s (36 k-points, bands at 5 k-points) and 36 s (4×4×4 k-mesh, bands at 4 k-points) on 4 vCPUs.", "Our DFT code, HSE06 single point (12 atoms, 36 k-points): 76 s on 16 vCPUs (AMD EPYC).", "Our DFT code, r²SCAN DFPT Γ-point phonons, permittivity and Born charges with their ground state (12 atoms, 60 k-points, 6×6×6 k-mesh for the density and further k-points of its own for the field's response): 10 s on one H100 GPU.", "pydefect, finite-size charge corrections, 32 runs: 2 to 3 s each on 4 vCPUs (AMD EPYC), summing to 85 s.", "Its runs, timed or not, include those on the perfect crystal, and the semilocal search for the defect's structures."]}}